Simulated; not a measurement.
{"formula": "Ag2GeTe2S", "space_group": "Cmc2_1", "property": "point defect", "of": {"defect": "Sb on Ge's site"}, "method": {"name": "HSE06 supercell at one k-point, with the atoms held where r²SCAN+rVV10 left them after a search in PBEsol, and corrected for its size", "program": "VASP 6.6.1, with our DFT code for the band gap and the permittivities, and pydefect 0.10.1 for the correction"}, "notes": ["Only the nearest neighbours are listed, so longer bonds may be left out.", "The remaining notes are on the crystal's structure and ground state.", "r²SCAN+rVV10 puts Cu's and Ag's filled d levels too high, so such a compound's gap is typically 0.6 to 1.1 eV too narrow, and can close."], "caution": "Some of these results are doubtful; see the notes after them.", "structure": {"cell": {"a": 13.102, "b": 7.352, "c": 6.824}, "sites": [["Ag", "8b", 0.1386, 0.1679, 0], ["Ge", "4a", 0, 0.355, 0.4977], ["Te", "8b", 0.1633, 0.1932, 0.3988], ["S", "4a", 0, 0.3616, 0.8517]], "relaxed_in": "r²SCAN+rVV10", "starting_structure": "a calculated one from the Alexandria database"}, "values": {"host_band_gap_eV": 0.68, "stable_charges": [0, -1], "transition_levels": [{"charges": "0/-1", "above_valence_band_eV": null, "below_conduction_band_eV": null}]}, "ground_state": {"method": "r²SCAN+rVV10", "program": "our DFT code", "energy_above_hull_meV_per_atom": 59, "magnetic_order": "none"}, "notes_on_the_results": {"notes": ["Charges from +1 to −1 were calculated, in a supercell of 48 atoms whose images lie 10.0 Å apart. There, at one mean-value k-point, away from Γ, VASP relaxed ten defect structures with PBEsol, and then, with r²SCAN+rVV10, the best at each charge that the defect held. A relaxation stops, often at its first step in the second functional, once it is predicted to gain under 4 meV more in the first or 8 meV in the second, and that gain is counted. One that runs out of steps may have up to 50 meV left. The size correction (after Kumagai and Oba) uses a static permittivity of 12.4 to 16.2 by axis, from our DFT code's perturbation theory with r²SCAN. That functional gives this crystal a direct gap of only 0.48 eV, so the permittivity is a rough one, from a coarse k-mesh that avoids the points of high symmetry.", "VASP then ran HSE06 on three of the defect's structures and on the perfect cell, with the atoms held. Those are the states that were stable in r²SCAN or might become so, and the hybrid hasn't tested any other charge. The valence-band top is the perfect cell's highest level, moved by r²SCAN's step from its k-point to the true top, and the gap of 0.7 eV is HSE06's by our DFT code. These values leave out spin–orbit coupling, which narrows the ground state's gap by 0.03 eV.", "A carrier is widely spread in the hybrid. In so small a cell its exchange with itself and the size correction then make its level too deep, so that isn't settled. In our tests such acceptors came out 0.15 to 0.35 eV deeper than measured.", "As the Fermi level rises through the gap, the defect's charge goes from 0 to −1. (0/−1) isn't settled, and came out 0.10 eV above the valence-band top and 0.58 eV below the conduction-band bottom. No positive state was found to be stable in the gap (though the crossing (+1/0) lies only 0.05 eV inside the valence band).", "Counting from the valence-band top, the study from r²SCAN+rVV10's energies, in the same gap, has (0/−1) shallow, about 0.052 eV from the valence-band top by a hydrogen-like model. Not all of that study's levels are settled.", "At a charge of 0, with one unpaired electron, it has 2 S at 2.63 to 2.79 Å and 2 Te at 2.82 to 2.85 Å, where Ge had 2 S at 2.31 to 2.42 Å and 2 Te at 2.54 Å, and lies 0.6 Å off the site, and one S atom has moved 0.8 Å away from the defect's site. At a charge of −1, it has 2 S at 2.64 to 2.78 Å and 2 Te at 2.83 Å, where Ge had 2 S at 2.31 to 2.42 Å and 2 Te at 2.54 Å, and lies 0.6 Å off the site, and one S atom has moved 0.8 Å away from the defect's site.", "At a charge of 0 a carrier has a wide orbital, which in so small a cell gains up to 0.10 eV too much by exchange with itself, so it may be bound that much less."], "on_the_method": {"known_error": "Twenty donors' levels were 0.13 eV from measured ones on average, but the eight deeper than 0.1 eV were 0.3 off and the worst 1.2."}}, "run_times": {"this_property": ["Our DFT code, r²SCAN single point, 2 runs (12 atoms): 17 s (36 k-points) and 28 s (120 k-points) on 4 vCPUs (AMD EPYC).", "Our DFT code, r²SCAN single point with band energies, 2 runs (12 atoms, 72 k-points): 29 s (bands at 22 k-points) and 3.0 min (bands at 86 k-points) on 4 vCPUs (AMD EPYC).", "Our DFT code, HSE06 single point with band energies, 2 runs (12 atoms, 48 k-points): 3.8 min (bands at 4 k-points) and 3.8 min (bands at 5 k-points) on 16 vCPUs (AMD EPYC).", "Our DFT code, HSE06 single point (12 atoms, 48 k-points): 2.4 min on 16 vCPUs (AMD EPYC).", "Our DFT code, r²SCAN single point with band energies (12 atoms, 64 k-points, bands at 4 k-points): 19 s on 4 vCPUs (AMD EPYC).", "Our DFT code, r²SCAN DFPT permittivity and Born charges with their ground state (12 atoms, 36 k-points): 4.6 min on 16 vCPUs (AMD EPYC).", "Our DFT code, r²SCAN DFPT Γ-point phonons with their ground state (12 atoms, 36 k-points): 36 min on 16 vCPUs (AMD EPYC).", "pydefect, finite-size charge corrections, 12 runs: 2 to 3 s each on 4 vCPUs, summing to 32 s.", "Its runs, timed or not, include those on the perfect crystal, and the semilocal search for the defect's structures."]}}